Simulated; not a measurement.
{"formula": "HfO2", "space_group": "Fm-3m", "property": "core-level binding energy in X-ray photoemission", "of": {"line": "Hf 4f7/2"}, "method": {"name": "HSE06 without the valence electrons' spin–orbit coupling, with a core electron taken out of one atom in a supercell of 48 atoms, and the valence electrons relaxed (ΔSCF)", "program": "dft", "known_error": "In our tests without moments, this calculation in HSE06 put 15 measured lines of elements past Ti too low by 0.4 to 2.8 eV, so only differences between one element's crystals should be set against measurements."}, "notes": ["The hole leaves the supercell charged. The DFT code adds 0.53 eV for its periodic images, with the electrons' permittivity of 4.9 that it gives in r²SCAN.", "Counted from the valence band's top, an energy tells as much of that top as of the atom's charge, and a spectrum that is counted from the Fermi level would lie higher.", "The energies are the calculation's own, with no measured line to set their scale. In the supercell, the DFT code's search for a lower state of the electrons was off. Satellites, vibrations and surfaces are left out.", "The remaining notes are on the crystal's structure and ground state.", "The gap in r²SCAN is typically 20 to 30% too narrow, by our tests."], "structure": {"cell": {"a": 5.058}, "sites": [["Hf", "4a", 0, 0, 0], ["O", "8c", 0.25, 0.25, 0.25]], "relaxed_in": "r²SCAN", "starting_structure": "a calculated one from the Materials Project"}, "values": {"binding_energy_from_the_valence_band_top_eV": 14.33, "counted_from": "the valence band's top"}, "ground_state": {"method": "r²SCAN", "program": "dft", "energy_above_hull_meV_per_atom": 81, "magnetic_order": "none"}, "notes_on_the_results": {"notes": ["The same calculation in plain r²SCAN gives 15.57 eV. Part of that difference is the core's own, and alike in all of the element's crystals.", "The remaining notes are on the crystal's structure and ground state.", "The crystal lies 81 meV per atom above another structure of this formula, a measured one (COD 1528988) in space group P2_1/c."]}, "run_times": {"this_property": ["HSE06 single point (3 atoms, 128 k-points): 5 s on 16 vCPUs (AMD EPYC).", "r²SCAN DFPT permittivity and Born charges with their ground state (3 atoms, 7×7×7 k-mesh, further k-points of its own for the field's response): 7 s on 4 vCPUs (AMD EPYC).", "pydefect, image-charge correction: 2 s on 4 vCPUs (Intel Xeon).", "HSE06 ΔSCF core-level binding energy from a ground state and a spin-polarised core-hole run (48 atoms, 2×2×2 k-mesh): 6.0 min on 16 vCPUs (AMD EPYC).", "r²SCAN single point (3 atoms, 128 k-points): 5 s on 4 vCPUs (AMD EPYC).", "r²SCAN ΔSCF core-level binding energy from a ground state and a spin-polarised core-hole run (48 atoms, 2×2×2 k-mesh): 24 s on 16 vCPUs (AMD EPYC).", "Together these used 1.8 vCPU-hours."]}}